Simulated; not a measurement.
{"material": "YCu₅ on Si(001)", "family": "metallic compounds on silicon and germanium", "design": {"semiconductor": "Si", "face": "(001)", "contact": "YCu5"}, "name": "YCu₅ on Si(001)", "semiconductor": "Si", "semiconductor_face": "(001)", "contact": "YCu5", "contact_structure": "relaxed from COD 2106139", "contact_space_group": "P6/mmm", "spin": "none, so any magnetic order is left out", "terminating_element": null, "segregated_element": null, "method": "Periodic cells of alternating semiconductor and contact, each with two interfaces and its own orientation of the contact, which takes the strain. The learned potential PET-MAD chose each cell's endings and arrangement. Our DFT code then relaxed all but the semiconductor's middle in r²SCAN (PAW, 480 eV). A barrier joins r²SCAN's Fermi level to the bulk's HSE06 band edges through the electrostatic potential in that middle, with spin–orbit coupling in the valence edge. It and the interface energy are means of the cell's two interfaces. The interface energy is against the bulk semiconductor and the strained contact, whose strain energy is the learned potential's, at the chemical potentials given, and against the pure element for any added atoms. A relaxation has settled once its forces are under 0.12 eV/Å and the next step promises under 0.03 eV, or once they are under 0.35 eV/Å and two steps have gained under 0.03 eV.", "check_against_measurements": {"summary": "This method failed its comparison with measurements on such contacts. Against published barriers of 12 compound contacts on Si and Ge, half of them sputtered nitrides and most with one reading, it was 0.30 eV off (root mean square). The difference between two contacts was 0.36 eV off, which is worse than the 0.26 eV of predicting none, and had the right sign in only 7 of 18 pairs that differ by 0.2 eV or more. Three of the nitrides, including the worst miss, had an amorphous layer at the interface, which the calculation lacks, but it fails without them too. SiGe and interface energies are unchecked. So these values are this method's, and aren't known to be a real contact's.", "properties": {}}, "notes": ["every interface is clean and at 0 K; the search lets the outer 3 to 4 Å of each crystal mix, which for a reactive metal can take up most or all of the contact, as that may be only 11 Å thick", "the search is short and can miss the lowest arrangement, and the barriers have no image lowering or band bending", "the k-mesh is shifted to leave out the zone's centre, so states at a band's very edge aren't sampled; a negative barrier means that the Fermi level lies in the band, and its size is rough", "VASP supplied the band edges' small steps from the k-mesh to the true extrema, and the spin–orbit shift"], "caution": "Some of these results are doubtful; see the notes after them.", "electron_barrier_eV": 0.24, "hole_barrier_eV": 0.88, "hse06_band_gap_eV": 1.12, "interface_energy_J_per_m2": 0.4, "values_are": "means over the cells", "cells_without_a_result": 0, "barrier_standard_error_eV": 0.08, "barrier_standard_error_is": "from the 0.14 eV by which such a contact's cells usually scatter", "chemical_potentials_against_the_elements_eV": {"Si": 0.0, "Y": -0.6, "Cu": -0.12}, "cells": [{"contact_face": "(10-10)", "contact_strains_percent": [2.7, -4.7], "area_angstrom2": 118.4, "formula": "Cu99Si128Y28", "electron_barrier_eV": 0.22, "hole_barrier_eV": 0.9, "interface_energy_J_per_m2": 0.29, "depth_of_the_deepest_atom_whose_bonding_differs_from_the_bulks_angstrom": 4.1, "k_mesh": [4, 2, 1], "largest_force_eV_per_angstrom": 0.036, "relaxation_settled": true, "thickest_mixed_layer_angstrom": 0.8, "contact_atoms": 127, "contact_atoms_over_3.6_angstrom_from_the_semiconductors": 96, "structure_from_the_learned_potential": {"lattice_angstrom": [[7.693, 0.0, 0.0], [0.0, 15.386, 0.0], [-3.847, -6.733, 37.712]], "species": ["Cu", "Cu", "Cu", "Cu", "Cu", "Cu", "Y", "Y", "Y", "Cu", "Cu", "Y", "Y", "Y", "Cu", "Cu", "Cu", "Cu", "Cu", "Cu", "Cu", "Si", "Si", "Si", "Si", "Si", "Si", "Si", "Si", "Y", "Y", "Si", "Si", "Si", "Si", "Si", "Si", "Si", "Si", "Si", "Si", "Si", "Si", "Si", "Si", "Si", "Si", "Si", "Si", "Si", "Si", "Si", "Si", "Si", "Si", "Si", "Si", "Si", "Si", "Si", "Si", "Si", "Si", "Si", "Si", "Si", "Si", "Si", "Si", "Si", "Si", "Si", "Si", "Si", "Si", "Si", "Si", "Si", "Si", "Si", "Si", "Si", "Si", "Si", "Si", "Si", "Si", "Si", "Si", "Si", "Si", "Si", "Si", "Si", "Si", "Si", "Si", "Si", "Si", "Si", "Si", "Si", "Si", "Si", "Si", "Si", "Si", "Si", "Si", "Si", "Si", "Si", "Si", "Si", "Si", "Si", "Si", "Si", "Si", "Si", "Si", "Si", "Si", "Si", "Si", "Si", "Si", "Si", "Si", "Si", "Si", "Si", "Si", "Si", "Si", "Si", "Si", "Si", "Si", "Si", "Si", "Si", "Si", "Y", "Y", "Si", "Si", "Si", "Si", "Si", "Si", "Si", "Si", "Y", "Y", "Cu", "Cu", "Cu", "Cu", "Y", "Y", "Y", "Y", "Cu", "Cu", "Cu", "Cu", "Cu", "Cu", "Cu", "Cu", "Cu", "Cu", "Cu", "Cu", "Cu", "Cu", "Cu", "Cu", "Cu", "Cu", "Cu", "Cu", "Cu", "Cu", "Cu", "Cu", "Cu", "Cu", "Y", "Y", "Y", "Y", "Y", "Y", "Cu", "Cu", "Cu", "Cu", "Cu", "Cu", "Cu", "Cu", "Cu", "Cu", "Cu", "Cu", "Cu", "Cu", "Cu", "Cu", "Cu", "Cu", "Cu", "Cu", "Cu", "Cu", "Cu", "Cu", "Cu", "Cu", "Cu", "Cu", "Cu", "Cu", "Y", "Y", "Y", "Y", "Y", "Y", "Cu", "Cu", "Cu", "Cu", "Cu", "Cu", "Cu", "Cu", "Cu", "Cu", "Cu", "Cu", "Cu", "Cu", "Cu", "Cu", "Cu", "Cu", "Cu", "Cu", "Cu", "Cu", "Cu", "Cu"], "cartesian_positions_angstrom": [[5.774, 15.153, -13.857], [1.927, 4.895, -13.773], [5.774, 4.902, -13.765], [1.927, 10.055, -13.83], [5.773, 10.066, -13.821], [1.928, 15.161, -13.742], [1.928, 7.459, -12.481], [5.775, 7.461, -12.473], [5.772, 2.324, -12.343], [0.005, 10.05, -12.398], [3.85, 10.05, -12.398], [1.928, 12.597, -12.386], [5.773, 12.631, -12.37], [1.926, 2.348, -12.31], [3.925, 15.04, -12.321], [7.627, 15.038, -12.322], [3.847, 5.057, -12.235], [0.01, 5.058, -12.235], [5.774, 10.012, -11.055], [1.927, 10.009, -11.052], [1.93, 15.154, -10.91], [3.923, 1.0, -10.444], [7.626, 0.999, -10.446], [0.008, 6.517, -10.323], [3.85, 6.518, -10.323], [3.882, 13.741, -10.31], [7.668, 13.745, -10.309], [3.852, 9.002, -10.206], [7.697, 9.002, -10.206], [3.825, 3.774, -9.637], [0.029, 3.773, -9.638], [1.93, 1.6, -9.147], [5.777, 5.989, -8.962], [1.93, 6.022, -8.935], [5.778, 1.657, -8.992], [1.929, 13.446, -8.934], [5.775, 13.469, -8.906], [1.929, 9.548, -8.784], [5.775, 9.543, -8.784], [5.774, 11.54, -7.536], [5.778, 3.835, -7.554], [1.927, 11.532, -7.534], [1.931, 3.939, -7.528], [1.925, 15.321, -7.481], [5.771, 15.31, -7.436], [5.771, 7.696, -7.376], [1.925, 7.72, -7.363], [3.851, 11.541, -6.153], [3.839, -0.005, -6.116], [3.853, 3.857, -6.157], [3.851, 7.691, -6.066], [0.002, 11.541, -6.153], [0.011, -0.005, -6.116], [0.006, 3.857, -6.156], [-0.001, 7.691, -6.065], [3.846, 13.462, -4.76], [3.846, 1.923, -4.76], [3.846, 5.77, -4.76], [3.846, 9.616, -4.76], [0.0, 13.462, -4.76], [0.0, 1.923, -4.76], [0.0, 5.77, -4.76], [0.0, 9.616, -4.76], [5.77, 9.616, -3.4], [5.77, 13.462, -3.4], [5.77, 1.923, -3.4], [5.77, 5.77, -3.4], [1.923, 9.616, -3.4], [1.923, 13.462, -3.4], [1.923, 1.923, -3.4], [1.923, 5.77, -3.4], [5.77, 11.539, -2.04], [5.77, 15.386, -2.04], [5.77, 3.846, -2.04], [5.77, 7.693, -2.04], [1.923, 11.539, -2.04], [1.923, 15.386, -2.04], [1.923, 3.846, -2.04], [1.923, 7.693, -2.04], [0.0, 7.693, -0.68], [0.0, 11.539, -0.68], [0.0, 0.0, -0.68], [0.0, 3.846, -0.68], [3.846, 7.693, -0.68], [3.846, 11.539, -0.68], [3.846, 0.0, -0.68], [3.846, 3.846, -0.68], [0.0, 9.616, 0.68], [0.0, 13.462, 0.68], [0.0, 1.923, 0.68], [0.0, 5.77, 0.68], [3.846, 9.616, 0.68], [3.846, 13.462, 0.68], [3.846, 1.923, 0.68], [3.846, 5.77, 0.68], [1.923, 5.77, 2.04], [1.923, 9.616, 2.04], [1.923, 13.462, 2.04], [1.923, 1.923, 2.04], [5.77, 5.77, 2.04], [5.77, 9.616, 2.04], [5.77, 13.462, 2.04], [5.77, 1.923, 2.04], [1.923, 7.693, 3.4], [1.923, 11.539, 3.4], [1.923, 15.386, 3.4], [1.923, 3.846, 3.4], [5.77, 7.693, 3.4], [5.77, 11.539, 3.4], [5.77, 15.386, 3.4], [5.77, 3.846, 3.4], [3.846, 3.846, 4.76], [3.846, 7.693, 4.76], [3.846, 11.539, 4.76], [3.846, 0.0, 4.76], [0.0, 3.846, 4.76], [0.0, 7.693, 4.76], [0.0, 11.539, 4.76], [0.0, 0.0, 4.76], [3.844, 5.769, 6.09], [3.843, 9.618, 6.174], [3.844, 13.456, 6.064], [3.846, 1.925, 6.16], [7.69, 5.769, 6.089], [7.693, 9.618, 6.174], [7.691, 13.456, 6.064], [-0.0, 1.925, 6.159], [5.768, 13.388, 7.362], [1.921, 13.389, 7.362], [1.92, 5.801, 7.413], [5.766, 5.801, 7.412], [1.923, 1.932, 7.555], [5.769, 1.932, 7.555], [1.921, 9.619, 7.57], [5.768, 9.619, 7.568], [1.921, 11.595, 8.875], [1.921, 7.645, 8.867], [5.768, 7.646, 8.866], [5.768, 11.595, 8.875], [1.924, 15.099, 8.93], [5.77, 15.099, 8.93], [5.766, 4.061, 8.978], [1.92, 4.061, 8.978], [3.84, 1.888, 9.678], [7.687, 1.888, 9.679], [3.845, 7.203, 10.188], [-0.002, 7.203, 10.188], [3.844, 11.947, 10.217], [-0.002, 11.947, 10.217], [0.0, 14.509, 10.264], [3.846, 14.509, 10.264], [3.843, 4.73, 10.313], [7.689, 4.73, 10.313], [5.764, 8.523, 12.131], [1.918, 8.523, 12.132], [3.847, 0.538, 12.164], [0.001, 0.537, 12.165], [3.845, 6.031, 12.201], [-0.002, 6.031, 12.201], [5.766, 13.433, 12.305], [1.92, 13.434, 12.304], [1.918, 3.421, 12.252], [5.765, 3.421, 12.253], [3.844, 11.046, 12.311], [-0.003, 11.047, 12.311], [5.77, 0.731, 13.632], [1.924, 0.732, 13.632], [1.922, 5.96, 13.687], [5.769, 5.961, 13.688], [1.922, 10.965, 13.812], [5.769, 10.964, 13.812], [-0.0, 2.034, 14.248], [3.847, 2.034, 14.249], [3.846, 9.681, 14.36], [0.0, 9.68, 14.359], [3.848, 14.82, 14.427], [-0.0, 4.639, 14.371], [3.846, 4.639, 14.372], [3.845, 7.189, 14.401], [0.0, 7.189, 14.401], [0.001, 14.82, 14.427], [3.846, 12.265, 14.501], [-0.0, 12.265, 14.501], [5.77, 8.453, 15.128], [1.923, 8.453, 15.134], [1.924, 3.308, 15.098], [5.77, 3.309, 15.099], [5.77, 13.549, 15.198], [1.924, 13.55, 15.198], [1.922, 0.752, 16.555], [1.923, 10.999, 16.678], [1.923, 5.88, 16.591], [5.769, 0.752, 16.555], [5.769, 10.996, 16.679], [5.77, 5.883, 16.594], [3.847, 13.566, 16.65], [3.852, 8.453, 16.6], [3.847, 3.303, 16.532], [0.001, 13.566, 16.65], [-0.004, 8.453, 16.6], [0.002, 3.303, 16.532], [1.925, 13.574, 18.09], [1.924, 8.438, 18.059], [1.925, 3.309, 18.008], [5.771, 13.575, 18.089], [5.771, 8.438, 18.082], [5.771, 3.308, 18.004], [3.848, 14.854, 18.79], [3.846, 9.723, 18.828], [3.85, 4.588, 18.752], [0.002, 14.854, 18.79], [0.003, 9.723, 18.828], [-0.001, 4.588, 18.752], [3.848, 2.027, 18.74], [3.85, 12.289, 18.849], [3.846, 7.158, 18.783], [0.002, 2.027, 18.74], [0.0, 12.289, 18.849], [0.003, 7.158, 18.783], [1.925, 0.749, 19.494], [1.925, 11.01, 19.588], [1.925, 5.868, 19.502], [5.772, 0.747, 19.496], [5.772, 11.0, 19.585], [5.772, 5.881, 19.508], [1.925, 3.312, 20.955], [1.925, 13.564, 21.012], [1.925, 8.441, 20.964], [5.772, 3.314, 20.95], [5.772, 13.56, 21.011], [5.772, 8.447, 21.02], [3.848, 0.742, 20.939], [3.854, 11.017, 21.05], [3.848, 5.876, 20.955], [0.003, 0.742, 20.939], [-0.002, 11.016, 21.05], [0.004, 5.876, 20.955], [1.926, 0.755, 22.38], [1.926, 11.002, 22.488], [1.926, 5.872, 22.412], [5.773, 0.758, 22.376], [5.773, 11.014, 22.513], [5.773, 5.864, 22.41], [3.847, 2.039, 23.105], [3.844, 12.282, 23.311], [3.858, 7.148, 23.148], [0.005, 2.039, 23.105], [0.009, 12.282, 23.31], [-0.006, 7.148, 23.148], [3.848, 4.592, 23.141], [3.851, 14.858, 23.17], [3.856, 9.7, 23.215], [0.005, 4.592, 23.141], [0.002, 14.858, 23.17], [-0.002, 9.7, 23.214]]}, "structure_relaxed_in_r2scan": {"lattice_angstrom": [[7.693, 0.0, 0.0], [0.0, 15.386, 0.0], [-3.849, -6.757, 37.778]], "species": ["Cu", "Cu", "Cu", "Cu", "Cu", "Cu", "Y", "Y", "Y", "Cu", "Cu", "Y", "Y", "Y", "Cu", "Cu", "Cu", "Cu", "Cu", "Cu", "Cu", "Si", "Si", "Si", "Si", "Si", "Si", "Si", "Si", "Y", "Y", "Si", "Si", "Si", "Si", "Si", "Si", "Si", "Si", "Si", "Si", "Si", "Si", "Si", "Si", "Si", "Si", "Si", "Si", "Si", "Si", "Si", "Si", "Si", "Si", "Si", "Si", "Si", "Si", "Si", "Si", "Si", "Si", "Si", "Si", "Si", "Si", "Si", "Si", "Si", "Si", "Si", "Si", "Si", "Si", "Si", "Si", "Si", "Si", "Si", "Si", "Si", "Si", "Si", "Si", "Si", "Si", "Si", "Si", "Si", "Si", "Si", "Si", "Si", "Si", "Si", "Si", "Si", "Si", "Si", "Si", "Si", "Si", "Si", "Si", "Si", "Si", "Si", "Si", "Si", "Si", "Si", "Si", "Si", "Si", "Si", "Si", "Si", "Si", "Si", "Si", "Si", "Si", "Si", "Si", "Si", "Si", "Si", "Si", "Si", "Si", "Si", "Si", "Si", "Si", "Si", "Si", "Si", "Si", "Si", "Si", "Si", "Si", "Y", "Y", "Si", "Si", "Si", "Si", "Si", "Si", "Si", "Si", "Y", "Y", "Cu", "Cu", "Cu", "Cu", "Y", "Y", "Y", "Y", "Cu", "Cu", "Cu", "Cu", "Cu", "Cu", "Cu", "Cu", "Cu", "Cu", "Cu", "Cu", "Cu", "Cu", "Cu", "Cu", "Cu", "Cu", "Cu", "Cu", "Cu", "Cu", "Cu", "Cu", "Cu", "Cu", "Y", "Y", "Y", "Y", "Y", "Y", "Cu", "Cu", "Cu", "Cu", "Cu", "Cu", "Cu", "Cu", "Cu", "Cu", "Cu", "Cu", "Cu", "Cu", "Cu", "Cu", "Cu", "Cu", "Cu", "Cu", "Cu", "Cu", "Cu", "Cu", "Cu", "Cu", "Cu", "Cu", "Cu", "Cu", "Y", "Y", "Y", "Y", "Y", "Y", "Cu", "Cu", "Cu", "Cu", "Cu", "Cu", "Cu", "Cu", "Cu", "Cu", "Cu", "Cu", "Cu", "Cu", "Cu", "Cu", "Cu", "Cu", "Cu", "Cu", "Cu", "Cu", "Cu", "Cu"], "cartesian_positions_angstrom": [[5.772, 15.18, -13.921], [1.926, 4.928, -13.844], [5.772, 4.928, -13.818], [1.926, 10.093, -13.882], [5.772, 10.081, -13.865], [1.926, 15.2, -13.768], [1.925, 7.481, -12.458], [5.772, 7.47, -12.426], [5.771, 2.338, -12.337], [0.005, 10.067, -12.415], [3.846, 10.067, -12.415], [1.924, 12.635, -12.444], [5.771, 12.67, -12.462], [1.925, 2.407, -12.304], [3.938, 15.088, -12.348], [7.607, 15.089, -12.348], [3.837, 5.067, -12.281], [0.013, 5.066, -12.281], [5.772, 10.082, -11.053], [1.925, 10.098, -11.041], [1.926, 15.166, -10.932], [3.892, 1.014, -10.405], [7.652, 1.012, -10.404], [0.03, 6.585, -10.345], [3.821, 6.586, -10.344], [3.875, 13.737, -10.325], [7.666, 13.743, -10.324], [3.845, 9.025, -10.238], [7.698, 9.025, -10.239], [3.856, 3.825, -9.587], [-0.006, 3.824, -9.586], [1.925, 1.662, -9.14], [5.771, 6.035, -9.097], [1.924, 5.984, -8.969], [5.771, 1.666, -8.993], [1.924, 13.43, -8.934], [5.77, 13.468, -8.908], [1.925, 9.579, -8.79], [5.771, 9.577, -8.793], [5.77, 11.554, -7.531], [5.77, 3.708, -7.459], [1.924, 11.539, -7.514], [1.924, 3.912, -7.462], [1.924, 15.337, -7.513], [5.77, 15.312, -7.446], [5.771, 7.679, -7.444], [1.924, 7.704, -7.415], [3.851, 11.545, -6.143], [3.832, -0.003, -6.124], [3.844, 3.844, -6.116], [3.855, 7.686, -6.096], [-0.004, 11.545, -6.143], [0.016, -0.003, -6.124], [0.004, 3.844, -6.116], [-0.006, 7.686, -6.096], [3.846, 13.462, -4.76], [3.846, 1.923, -4.76], [3.846, 5.77, -4.76], [3.846, 9.616, -4.76], [0.0, 13.462, -4.76], [0.0, 1.923, -4.76], [0.0, 5.77, -4.76], [0.0, 9.616, -4.76], [5.77, 9.616, -3.4], [5.77, 13.462, -3.4], [5.77, 1.923, -3.4], [5.77, 5.77, -3.4], [1.923, 9.616, -3.4], [1.923, 13.462, -3.4], [1.923, 1.923, -3.4], [1.923, 5.77, -3.4], [5.77, 11.539, -2.04], [5.77, 15.386, -2.04], [5.77, 3.846, -2.04], [5.77, 7.693, -2.04], [1.923, 11.539, -2.04], [1.923, 15.386, -2.04], [1.923, 3.846, -2.04], [1.923, 7.693, -2.04], [0.0, 7.693, -0.68], [0.0, 11.539, -0.68], [0.0, 0.0, -0.68], [0.0, 3.846, -0.68], [3.846, 7.693, -0.68], [3.846, 11.539, -0.68], [3.846, 0.0, -0.68], [3.846, 3.846, -0.68], [0.0, 9.616, 0.68], [0.0, 13.462, 0.68], [0.0, 1.923, 0.68], [0.0, 5.77, 0.68], [3.846, 9.616, 0.68], [3.846, 13.462, 0.68], [3.846, 1.923, 0.68], [3.846, 5.77, 0.68], [1.923, 5.77, 2.04], [1.923, 9.616, 2.04], [1.923, 13.462, 2.04], [1.923, 1.923, 2.04], [5.77, 5.77, 2.04], [5.77, 9.616, 2.04], [5.77, 13.462, 2.04], [5.77, 1.923, 2.04], [1.923, 7.693, 3.4], [1.923, 11.539, 3.4], [1.923, 15.386, 3.4], [1.923, 3.846, 3.4], [5.77, 7.693, 3.4], [5.77, 11.539, 3.4], [5.77, 15.386, 3.4], [5.77, 3.846, 3.4], [3.846, 3.846, 4.76], [3.846, 7.693, 4.76], [3.846, 11.539, 4.76], [3.846, 0.0, 4.76], [0.0, 3.846, 4.76], [0.0, 7.693, 4.76], [0.0, 11.539, 4.76], [0.0, 0.0, 4.76], [3.846, 5.77, 6.102], [3.845, 9.616, 6.17], [3.845, 13.462, 6.092], [3.845, 1.936, 6.108], [7.692, 5.77, 6.102], [7.692, 9.616, 6.17], [7.692, 13.462, 6.092], [-0.002, 1.936, 6.108], [5.769, 13.41, 7.421], [1.922, 13.41, 7.423], [1.922, 5.805, 7.439], [5.769, 5.802, 7.44], [1.922, 2.023, 7.449], [5.768, 2.014, 7.452], [1.922, 9.62, 7.566], [5.768, 9.619, 7.565], [1.922, 11.582, 8.882], [1.921, 7.661, 8.873], [5.768, 7.66, 8.873], [5.768, 11.582, 8.881], [1.922, 15.058, 9.062], [5.768, 15.064, 9.053], [5.768, 4.034, 8.976], [1.921, 4.038, 8.975], [3.842, 1.874, 9.546], [7.694, 1.874, 9.546], [3.844, 7.178, 10.186], [-0.002, 7.178, 10.187], [3.845, 11.878, 10.242], [-0.002, 11.877, 10.243], [-0.004, 14.482, 10.316], [3.847, 14.482, 10.315], [3.845, 4.742, 10.267], [7.691, 4.742, 10.267], [5.768, 8.459, 12.202], [1.922, 8.459, 12.208], [3.847, 0.598, 12.185], [-0.002, 0.598, 12.186], [3.846, 5.969, 12.22], [-0.002, 5.969, 12.22], [5.768, 13.404, 12.246], [1.922, 13.41, 12.244], [1.921, 3.359, 12.212], [5.768, 3.358, 12.213], [3.845, 10.944, 12.304], [-0.001, 10.944, 12.304], [5.769, 0.704, 13.695], [1.922, 0.705, 13.694], [1.922, 5.912, 13.72], [5.768, 5.917, 13.722], [1.922, 10.942, 13.791], [5.769, 10.936, 13.791], [-0.002, 2.015, 14.294], [3.846, 2.015, 14.294], [3.843, 9.668, 14.421], [0.001, 9.668, 14.421], [3.846, 14.783, 14.403], [-0.002, 4.607, 14.387], [3.846, 4.607, 14.387], [3.842, 7.16, 14.437], [0.002, 7.16, 14.437], [-0.002, 14.783, 14.403], [3.846, 12.255, 14.464], [-0.002, 12.255, 14.464], [5.769, 8.418, 15.173], [1.922, 8.42, 15.19], [1.922, 3.29, 15.104], [5.769, 3.291, 15.108], [5.769, 13.535, 15.187], [1.922, 13.536, 15.181], [1.921, 0.733, 16.584], [1.922, 10.989, 16.678], [1.923, 5.857, 16.626], [5.768, 0.732, 16.587], [5.768, 10.98, 16.674], [5.769, 5.863, 16.627], [3.843, 13.55, 16.653], [3.855, 8.442, 16.638], [3.844, 3.283, 16.546], [0.002, 13.55, 16.653], [-0.01, 8.442, 16.638], [0.002, 3.283, 16.546], [1.923, 13.555, 18.097], [1.923, 8.436, 18.078], [1.923, 3.298, 18.031], [5.769, 13.552, 18.088], [5.769, 8.437, 18.111], [5.769, 3.296, 18.025], [3.848, 14.841, 18.809], [3.841, 9.73, 18.844], [3.85, 4.571, 18.77], [-0.002, 14.841, 18.809], [0.004, 9.73, 18.844], [-0.004, 4.571, 18.77], [3.846, 2.017, 18.761], [3.849, 12.28, 18.863], [3.843, 7.155, 18.811], [-0.0, 2.017, 18.761], [-0.004, 12.28, 18.863], [0.003, 7.155, 18.811], [1.923, 0.747, 19.518], [1.923, 11.008, 19.606], [1.923, 5.853, 19.518], [5.77, 0.749, 19.525], [5.769, 10.986, 19.599], [5.769, 5.871, 19.52], [1.923, 3.306, 20.977], [1.922, 13.566, 21.031], [1.922, 8.44, 20.971], [5.77, 3.308, 20.967], [5.769, 13.56, 21.02], [5.768, 8.437, 21.029], [3.843, 0.732, 20.969], [3.853, 11.015, 21.078], [3.849, 5.868, 20.97], [0.004, 0.732, 20.969], [-0.007, 11.015, 21.078], [-0.003, 5.868, 20.97], [1.924, 0.758, 22.438], [1.923, 11.003, 22.514], [1.923, 5.882, 22.41], [5.77, 0.753, 22.423], [5.77, 11.024, 22.544], [5.77, 5.85, 22.424], [3.849, 2.024, 23.168], [3.838, 12.28, 23.33], [3.863, 7.148, 23.179], [-0.002, 2.024, 23.168], [0.008, 12.28, 23.33], [-0.017, 7.148, 23.179], [3.836, 4.6, 23.175], [3.844, 14.872, 23.221], [3.856, 9.701, 23.236], [0.01, 4.6, 23.174], [0.002, 14.872, 23.221], [-0.01, 9.701, 23.236]]}}, {"contact_face": "(10-10)", "contact_strains_percent": [3.3, -5.3], "area_angstrom2": 118.4, "formula": "Cu98Si144Y26", "electron_barrier_eV": 0.3, "hole_barrier_eV": 0.82, "interface_energy_J_per_m2": 0.38, "k_mesh": [4, 4, 1], "largest_force_eV_per_angstrom": 0.061, "relaxation_settled": true, "thickest_mixed_layer_angstrom": 2.6, "contact_atoms": 124, "contact_atoms_over_3.6_angstrom_from_the_semiconductors": 82, "structure_from_the_learned_potential": {"lattice_angstrom": [[-7.693, 7.693, 0.0], [-3.846, -11.539, 0.0], [-3.195, -1.795, 39.887]], "species": ["Cu", "Cu", "Cu", "Cu", "Cu", "Cu", "Cu", "Cu", "Cu", "Cu", "Cu", "Cu", "Cu", "Cu", "Cu", "Cu", "Cu", "Cu", "Cu", "Cu", "Cu", "Cu", "Cu", "Cu", "Cu", "Si", "Y", "Cu", "Cu", "Cu", "Y", "Y", "Y", "Y", "Cu", "Y", "Si", "Cu", "Si", "Si", "Si", "Si", "Si", "Si", "Cu", "Y", "Si", "Si", "Si", "Si", "Si", "Si", "Si", "Si", "Si", "Si", "Si", "Si", "Si", "Si", "Si", "Si", "Si", "Si", "Si", "Si", "Si", "Si", "Si", "Si", "Si", "Si", "Si", "Si", "Si", "Si", "Si", "Si", "Si", "Si", "Si", "Si", "Si", "Si", "Si", "Si", "Si", "Si", "Si", "Si", "Si", "Si", "Si", "Si", "Si", "Si", "Si", "Si", "Si", "Si", "Si", "Si", "Si", "Si", "Si", "Si", "Si", "Si", "Si", "Si", "Si", "Si", "Si", "Si", "Si", "Si", "Si", "Si", "Si", "Si", "Si", "Si", "Si", "Si", "Si", "Si", "Si", "Si", "Si", "Si", "Si", "Si", "Si", "Si", "Si", "Si", "Si", "Si", "Si", "Si", "Si", "Si", "Si", "Si", "Si", "Si", "Si", "Si", "Si", "Si", "Si", "Si", "Si", "Si", "Si", "Si", "Si", "Si", "Si", "Si", "Si", "Si", "Si", "Si", "Si", "Si", "Si", "Si", "Si", "Si", "Si", "Si", "Si", "Si", "Si", "Si", "Si", "Si", "Si", "Si", "Cu", "Si", "Cu", "Y", "Y", "Y", "Cu", "Y", "Y", "Y", "Cu", "Cu", "Y", "Cu", "Cu", "Si", "Cu", "Cu", "Cu", "Cu", "Cu", "Cu", "Cu", "Cu", "Cu", "Cu", "Cu", "Cu", "Cu", "Cu", "Cu", "Cu", "Cu", "Cu", "Cu", "Cu", "Cu", "Cu", "Cu", "Cu", "Y", "Y", "Y", "Y", "Y", "Y", "Cu", "Cu", "Cu", "Cu", "Cu", "Cu", "Cu", "Cu", "Cu", "Cu", "Cu", "Cu", "Cu", "Cu", "Cu", "Cu", "Cu", "Cu", "Cu", "Cu", "Cu", "Cu", "Cu", "Cu", "Cu", "Cu", "Cu", "Cu", "Cu", "Cu", "Y", "Y", "Y", "Y", "Y", "Y", "Cu", "Cu", "Cu", "Cu", "Cu", "Cu"], "cartesian_positions_angstrom": [[-3.602, -2.602, -16.394], [-4.946, -6.479, -16.327], [-8.208, -0.759, -16.169], [-9.439, -4.578, -16.207], [-2.387, 1.191, -16.183], [-6.84, 3.115, -16.196], [-6.708, -7.972, -15.764], [-5.076, 4.574, -15.689], [-5.391, -4.023, -15.671], [-3.176, -4.995, -15.654], [-8.614, 1.676, -15.603], [-4.474, -8.864, -15.616], [-4.172, -0.247, -15.586], [-6.428, 0.684, -15.611], [-10.004, -2.216, -15.564], [-7.682, -3.177, -15.601], [-1.812, -1.164, -15.552], [-7.279, 5.533, -15.398], [-7.112, -5.531, -15.032], [-4.691, 2.12, -14.964], [-6.012, -1.672, -14.928], [-2.656, -7.456, -14.807], [-1.343, -3.542, -14.783], [-0.054, 0.156, -14.477], [-3.886, 4.03, -13.723], [-2.088, -5.359, -13.64], [-3.64, -2.278, -13.559], [-6.372, -3.692, -13.471], [-5.481, 0.189, -13.43], [-3.644, -9.212, -13.398], [-4.937, -6.315, -13.325], [-8.406, -1.553, -13.238], [-2.558, 1.484, -13.172], [-9.21, -5.143, -13.103], [-0.62, -1.941, -13.039], [-6.801, 2.933, -13.05], [-3.853, -11.267, -11.929], [-9.016, 0.964, -11.991], [-7.857, -7.644, -11.566], [-3.299, -7.875, -11.524], [-4.867, -3.924, -11.523], [-4.374, 0.021, -11.451], [-6.874, 0.089, -11.466], [-7.249, -3.769, -11.349], [-2.095, -0.91, -11.366], [-1.942, -3.939, -11.112], [-7.592, 5.785, -10.65], [-4.02, -5.918, -10.291], [-4.003, -1.976, -10.22], [-7.571, 2.008, -10.227], [-3.875, 1.99, -10.184], [-3.771, -9.682, -10.164], [-7.718, -5.772, -10.154], [-7.577, -1.799, -10.125], [-1.862, -1.868, -8.999], [-5.865, 5.816, -8.935], [-9.627, 1.855, -8.927], [-1.903, 1.918, -8.874], [-9.556, -1.934, -8.828], [-5.816, -5.843, -8.774], [-5.756, 1.984, -8.76], [-5.762, -1.911, -8.682], [-1.911, -3.844, -7.594], [-1.908, -0.006, -7.524], [-9.605, -3.857, -7.493], [-9.628, -0.013, -7.486], [-5.796, 3.931, -7.49], [-5.79, -7.75, -7.441], [-5.763, -3.89, -7.441], [-5.743, 0.05, -7.417], [-3.854, -7.695, -6.113], [-3.816, -3.846, -6.145], [-3.811, -0.001, -6.108], [-7.697, -3.865, -6.109], [-7.697, 0.013, -6.115], [-7.711, 3.856, -6.146], [-3.838, -11.541, -6.133], [-3.874, 3.854, -6.114], [-3.846, -5.77, -4.76], [-3.846, -1.923, -4.76], [-3.846, 1.923, -4.76], [-7.693, -1.923, -4.76], [-7.693, 1.923, -4.76], [-7.693, 5.77, -4.76], [-3.846, -9.616, -4.76], [-7.693, -5.77, -4.76], [-9.616, -1.923, -3.4], [-1.923, -5.77, -3.4], [-1.923, -1.923, -3.4], [-5.77, -5.77, -3.4], [-5.77, -1.923, -3.4], [-5.77, 1.923, -3.4], [-9.616, -5.77, -3.4], [-5.77, -9.616, -3.4], [-9.616, 0.0, -2.04], [-1.923, -3.846, -2.04], [-1.923, 0.0, -2.04], [-5.77, -3.846, -2.04], [-5.77, 0.0, -2.04], [-5.77, 3.846, -2.04], [-9.616, -3.846, -2.04], [-5.77, -7.693, -2.04], [-7.693, -3.846, -0.68], [-7.693, 0.0, -0.68], [-7.693, 3.846, -0.68], [-3.846, -7.693, -0.68], [-3.846, -3.846, -0.68], [-3.846, 0.0, -0.68], [-3.846, 3.846, -0.68], [-3.846, -11.539, -0.68], [-7.693, -1.923, 0.68], [-7.693, 1.923, 0.68], [-7.693, 5.77, 0.68], [-3.846, -5.77, 0.68], [-3.846, -1.923, 0.68], [-3.846, 1.923, 0.68], [-7.693, -5.77, 0.68], [-3.846, -9.616, 0.68], [-5.77, -5.77, 2.04], [-5.77, -1.923, 2.04], [-5.77, 1.923, 2.04], [-9.616, -1.923, 2.04], [-9.616, 1.923, 2.04], [-1.923, -1.923, 2.04], [-5.77, -9.616, 2.04], [-5.77, 5.77, 2.04], [-5.77, -3.846, 3.4], [-5.77, 0.0, 3.4], [-5.77, 3.846, 3.4], [-9.616, 0.0, 3.4], [-1.923, -3.846, 3.4], [-1.923, 0.0, 3.4], [-5.77, -7.693, 3.4], [-9.616, -3.846, 3.4], [-3.846, -7.693, 4.76], [-3.846, -3.846, 4.76], [-3.846, 0.0, 4.76], [-7.693, -3.846, 4.76], [-7.693, 0.0, 4.76], [-7.693, 3.846, 4.76], [-3.846, -11.539, 4.76], [-7.693, -7.693, 4.76], [-3.852, -5.776, 6.13], [-3.838, -1.935, 6.125], [-3.85, 1.936, 6.107], [-7.7, -1.934, 6.135], [-7.709, 1.908, 6.117], [-7.717, 5.777, 6.106], [-3.843, -9.602, 6.126], [-7.661, -5.767, 6.135], [-9.629, -5.701, 7.418], [-5.778, 1.919, 7.452], [-5.781, -9.579, 7.464], [-5.759, -1.98, 7.479], [-9.628, 1.866, 7.491], [-1.925, -1.942, 7.508], [-9.626, -1.89, 7.513], [-5.74, -5.811, 7.545], [-5.819, 3.917, 8.713], [-5.767, -0.038, 8.774], [-1.925, 0.046, 8.783], [-1.899, -3.921, 8.841], [-9.67, -3.824, 8.84], [-5.714, -3.885, 8.901], [-9.654, 0.001, 8.945], [-5.716, -7.732, 8.945], [-7.793, -7.58, 10.073], [-3.856, -0.01, 10.13], [-7.718, -3.783, 10.155], [-7.632, 0.083, 10.186], [-7.649, 3.891, 10.199], [-0.067, 0.0, 10.221], [-3.753, -4.074, 10.265], [-3.81, -7.854, 10.443], [-4.407, 1.991, 11.325], [-3.261, -2.025, 11.433], [-6.931, 1.983, 11.48], [-8.049, -5.705, 11.496], [-0.685, -1.885, 11.488], [-7.438, -1.841, 11.479], [-3.928, -5.952, 11.687], [-4.069, -9.86, 11.862], [-5.264, -0.885, 12.191], [-6.042, -7.822, 12.49], [-5.644, -3.77, 12.567], [-1.883, -4.438, 12.741], [-3.066, -7.953, 13.091], [-2.726, 0.383, 13.138], [-9.242, -3.385, 13.234], [-6.327, 4.346, 13.297], [-5.322, 1.471, 13.34], [-7.888, 6.862, 13.473], [-7.807, 0.057, 13.475], [-7.652, -5.972, 13.659], [-3.531, -2.241, 13.798], [-4.343, -5.85, 14.05], [-3.982, -9.979, 14.32], [-5.347, -0.684, 14.683], [-4.178, 3.185, 14.737], [-1.143, -2.522, 14.856], [-2.229, -6.45, 14.861], [-6.886, -4.327, 15.096], [-8.273, 2.803, 15.464], [-2.916, -4.045, 15.46], [-9.634, -1.208, 15.406], [-6.327, -6.813, 15.498], [-4.092, -7.779, 15.513], [-7.293, -1.974, 15.527], [-6.947, 6.575, 15.616], [-6.074, 1.824, 15.592], [-5.097, -2.947, 15.662], [-1.421, -0.097, 15.631], [-3.889, 0.879, 15.727], [-8.574, -5.924, 15.801], [-5.891, -9.24, 15.918], [-3.253, -1.532, 16.135], [-9.027, -3.491, 16.262], [-6.558, 4.206, 16.303], [-7.891, 0.374, 16.294], [-4.689, -5.347, 16.381], [-4.221, 3.25, 17.664], [-3.672, -10.121, 17.535], [-5.556, -0.642, 17.661], [-1.114, -2.545, 17.733], [-6.883, -4.391, 17.911], [-2.378, -6.315, 17.734], [-5.239, -7.377, 17.714], [-8.49, -1.547, 17.71], [-2.638, 0.352, 17.739], [-9.782, -5.363, 17.814], [-3.946, -3.448, 17.78], [-7.177, 2.285, 17.744], [-5.862, -9.263, 19.223], [-9.21, -3.415, 19.191], [-3.335, -1.552, 19.256], [-6.505, 4.202, 19.16], [-4.61, -5.408, 19.206], [-7.806, 0.361, 19.153], [-8.622, -5.857, 19.957], [-4.132, -7.792, 19.93], [-6.055, 1.804, 19.919], [-1.572, -0.112, 19.946], [-7.354, -2.045, 19.923], [-2.862, -3.965, 19.96], [-6.376, -6.846, 19.906], [-9.586, -1.043, 19.915], [-3.807, 0.853, 19.878], [-7.039, 6.604, 19.976], [-5.089, -3.0, 19.979], [-8.3, 2.791, 19.928], [-4.275, 3.237, 20.616], [-3.665, -10.196, 20.567], [-5.55, -0.609, 20.594], [-1.145, -2.495, 20.671], [-6.83, -4.44, 20.75], [-2.36, -6.356, 20.646], [-6.556, 4.209, 22.03], [-5.877, -9.27, 22.15], [-7.802, 0.353, 22.069], [-3.344, -1.553, 22.236], [-9.142, -3.448, 22.091], [-4.564, -5.452, 22.162], [-7.481, -6.388, 22.087], [-3.016, -8.306, 22.121], [-4.886, 1.28, 22.061], [-0.475, -0.582, 22.145], [-6.221, -2.444, 22.134], [-1.77, -4.422, 22.146]]}, "structure_relaxed_in_r2scan": {"lattice_angstrom": [[-7.693, 7.693, 0.0], [-3.846, -11.539, 0.0], [-3.193, -1.799, 39.875]], "species": ["Cu", "Cu", "Cu", "Cu", "Cu", "Cu", "Cu", "Cu", "Cu", "Cu", "Cu", "Cu", "Cu", "Cu", "Cu", "Cu", "Cu", "Cu", "Cu", "Cu", "Cu", "Cu", "Cu", "Cu", "Cu", "Si", "Y", "Cu", "Cu", "Cu", "Y", "Y", "Y", "Y", "Cu", "Y", "Si", "Cu", "Si", "Si", "Si", "Si", "Si", "Si", "Cu", "Y", "Si", "Si", "Si", "Si", "Si", "Si", "Si", "Si", "Si", "Si", "Si", "Si", "Si", "Si", "Si", "Si", "Si", "Si", "Si", "Si", "Si", "Si", "Si", "Si", "Si", "Si", "Si", "Si", "Si", "Si", "Si", "Si", "Si", "Si", "Si", "Si", "Si", "Si", "Si", "Si", "Si", "Si", "Si", "Si", "Si", "Si", "Si", "Si", "Si", "Si", "Si", "Si", "Si", "Si", "Si", "Si", "Si", "Si", "Si", "Si", "Si", "Si", "Si", "Si", "Si", "Si", "Si", "Si", "Si", "Si", "Si", "Si", "Si", "Si", "Si", "Si", "Si", "Si", "Si", "Si", "Si", "Si", "Si", "Si", "Si", "Si", "Si", "Si", "Si", "Si", "Si", "Si", "Si", "Si", "Si", "Si", "Si", "Si", "Si", "Si", "Si", "Si", "Si", "Si", "Si", "Si", "Si", "Si", "Si", "Si", "Si", "Si", "Si", "Si", "Si", "Si", "Si", "Si", "Si", "Si", "Si", "Si", "Si", "Si", "Si", "Si", "Si", "Si", "Si", "Si", "Si", "Si", "Si", "Si", "Cu", "Si", "Cu", "Y", "Y", "Y", "Cu", "Y", "Y", "Y", "Cu", "Cu", "Y", "Cu", "Cu", "Si", "Cu", "Cu", "Cu", "Cu", "Cu", "Cu", "Cu", "Cu", "Cu", "Cu", "Cu", "Cu", "Cu", "Cu", "Cu", "Cu", "Cu", "Cu", "Cu", "Cu", "Cu", "Cu", "Cu", "Cu", "Y", "Y", "Y", "Y", "Y", "Y", "Cu", "Cu", "Cu", "Cu", "Cu", "Cu", "Cu", "Cu", "Cu", "Cu", "Cu", "Cu", "Cu", "Cu", "Cu", "Cu", "Cu", "Cu", "Cu", "Cu", "Cu", "Cu", "Cu", "Cu", "Cu", "Cu", "Cu", "Cu", "Cu", "Cu", "Y", "Y", "Y", "Y", "Y", "Y", "Cu", "Cu", "Cu", "Cu", "Cu", "Cu"], "cartesian_positions_angstrom": [[-3.585, -2.6, -16.381], [-4.953, -6.478, -16.35], [-8.202, -0.753, -16.19], [-9.443, -4.559, -16.196], [-2.391, 1.205, -16.215], [-6.846, 3.129, -16.208], [-6.707, -7.962, -15.749], [-5.078, 4.578, -15.663], [-5.395, -4.02, -15.677], [-3.175, -5.017, -15.668], [-8.6, 1.681, -15.594], [-4.471, -8.868, -15.599], [-4.159, -0.245, -15.579], [-6.401, 0.685, -15.654], [-9.992, -2.194, -15.566], [-7.674, -3.171, -15.613], [-1.814, -1.138, -15.504], [-7.283, 5.552, -15.397], [-7.117, -5.519, -15.01], [-4.705, 2.148, -14.949], [-5.996, -1.669, -14.919], [-2.626, -7.473, -14.81], [-1.349, -3.54, -14.817], [-0.022, 0.169, -14.477], [-3.846, 4.037, -13.685], [-2.099, -5.337, -13.652], [-3.655, -2.324, -13.549], [-6.371, -3.696, -13.455], [-5.486, 0.203, -13.435], [-3.631, -9.223, -13.365], [-4.924, -6.322, -13.365], [-8.357, -1.537, -13.26], [-2.575, 1.443, -13.249], [-9.235, -5.149, -13.128], [-0.657, -1.912, -13.082], [-6.838, 2.941, -13.06], [-3.891, -11.27, -11.939], [-9.0, 0.96, -12.026], [-7.988, -7.645, -11.537], [-3.284, -7.862, -11.514], [-4.899, -3.955, -11.498], [-4.377, 0.046, -11.43], [-6.847, 0.082, -11.446], [-7.255, -3.776, -11.319], [-2.113, -0.929, -11.369], [-1.939, -3.94, -11.1], [-7.602, 5.783, -10.696], [-4.009, -5.917, -10.28], [-3.994, -1.989, -10.243], [-7.561, 1.993, -10.223], [-3.89, 2.0, -10.163], [-3.769, -9.679, -10.18], [-7.738, -5.78, -10.134], [-7.583, -1.799, -10.118], [-1.863, -1.882, -8.981], [-5.896, 5.816, -8.941], [-9.612, 1.852, -8.899], [-1.9, 1.927, -8.879], [-9.561, -1.936, -8.826], [-5.816, -5.848, -8.782], [-5.764, 1.978, -8.742], [-5.752, -1.922, -8.693], [-1.91, -3.848, -7.57], [-1.91, -0.006, -7.527], [-9.6, -3.861, -7.492], [-9.633, -0.019, -7.479], [-5.8, 3.932, -7.484], [-5.789, -7.748, -7.438], [-5.763, -3.897, -7.444], [-5.742, 0.039, -7.416], [-3.855, -7.693, -6.109], [-3.817, -3.847, -6.139], [-3.811, -0.004, -6.11], [-7.695, -3.866, -6.111], [-7.698, 0.009, -6.114], [-7.712, 3.853, -6.136], [-3.836, -11.538, -6.138], [-3.876, 3.856, -6.114], [-3.846, -5.77, -4.76], [-3.846, -1.923, -4.76], [-3.846, 1.923, -4.76], [-7.693, -1.923, -4.76], [-7.693, 1.923, -4.76], [-7.693, 5.77, -4.76], [-3.846, -9.616, -4.76], [-7.693, -5.77, -4.76], [-9.616, -1.923, -3.4], [-1.923, -5.77, -3.4], [-1.923, -1.923, -3.4], [-5.77, -5.77, -3.4], [-5.77, -1.923, -3.4], [-5.77, 1.923, -3.4], [-9.616, -5.77, -3.4], [-5.77, -9.616, -3.4], [-9.616, 0.0, -2.04], [-1.923, -3.846, -2.04], [-1.923, 0.0, -2.04], [-5.77, -3.846, -2.04], [-5.77, 0.0, -2.04], [-5.77, 3.846, -2.04], [-9.616, -3.846, -2.04], [-5.77, -7.693, -2.04], [-7.693, -3.846, -0.68], [-7.693, 0.0, -0.68], [-7.693, 3.846, -0.68], [-3.846, -7.693, -0.68], [-3.846, -3.846, -0.68], [-3.846, 0.0, -0.68], [-3.846, 3.846, -0.68], [-3.846, -11.539, -0.68], [-7.693, -1.923, 0.68], [-7.693, 1.923, 0.68], [-7.693, 5.77, 0.68], [-3.846, -5.77, 0.68], [-3.846, -1.923, 0.68], [-3.846, 1.923, 0.68], [-7.693, -5.77, 0.68], [-3.846, -9.616, 0.68], [-5.77, -5.77, 2.04], [-5.77, -1.923, 2.04], [-5.77, 1.923, 2.04], [-9.616, -1.923, 2.04], [-9.616, 1.923, 2.04], [-1.923, -1.923, 2.04], [-5.77, -9.616, 2.04], [-5.77, 5.77, 2.04], [-5.77, -3.846, 3.4], [-5.77, 0.0, 3.4], [-5.77, 3.846, 3.4], [-9.616, 0.0, 3.4], [-1.923, -3.846, 3.4], [-1.923, 0.0, 3.4], [-5.77, -7.693, 3.4], [-9.616, -3.846, 3.4], [-3.846, -7.693, 4.76], [-3.846, -3.846, 4.76], [-3.846, 0.0, 4.76], [-7.693, -3.846, 4.76], [-7.693, 0.0, 4.76], [-7.693, 3.846, 4.76], [-3.846, -11.539, 4.76], [-7.693, -7.693, 4.76], [-3.847, -5.772, 6.123], [-3.835, -1.934, 6.124], [-3.852, 1.937, 6.103], [-7.705, -1.934, 6.134], [-7.706, 1.909, 6.118], [-7.717, 5.776, 6.108], [-3.848, -9.604, 6.127], [-7.66, -5.767, 6.132], [-9.625, -5.702, 7.42], [-5.774, 1.924, 7.451], [-5.789, -9.577, 7.465], [-5.762, -1.975, 7.472], [-9.626, 1.871, 7.491], [-1.922, -1.939, 7.513], [-9.63, -1.887, 7.516], [-5.734, -5.806, 7.532], [-5.811, 3.918, 8.723], [-5.769, -0.033, 8.769], [-1.938, 0.047, 8.79], [-1.896, -3.917, 8.844], [-9.674, -3.824, 8.847], [-5.716, -3.88, 8.886], [-9.66, 0.005, 8.95], [-5.698, -7.724, 8.926], [-7.766, -7.553, 10.067], [-3.869, -0.013, 10.149], [-7.713, -3.785, 10.16], [-7.636, 0.087, 10.174], [-7.64, 3.903, 10.216], [-0.081, 0.003, 10.228], [-3.758, -4.066, 10.256], [-3.819, -7.848, 10.437], [-4.43, 2.001, 11.289], [-3.221, -2.033, 11.449], [-6.887, 1.978, 11.461], [-8.095, -5.698, 11.492], [-0.718, -1.882, 11.506], [-7.399, -1.837, 11.458], [-3.97, -5.94, 11.681], [-4.077, -9.846, 11.868], [-5.227, -0.899, 12.222], [-6.064, -7.808, 12.498], [-5.632, -3.764, 12.596], [-1.878, -4.498, 12.737], [-3.05, -7.949, 13.067], [-2.722, 0.422, 13.159], [-9.229, -3.372, 13.239], [-6.34, 4.361, 13.34], [-5.306, 1.487, 13.343], [-7.9, 6.887, 13.483], [-7.774, 0.03, 13.484], [-7.65, -5.947, 13.648], [-3.523, -2.225, 13.808], [-4.351, -5.873, 14.058], [-3.985, -9.974, 14.309], [-5.34, -0.671, 14.701], [-4.178, 3.209, 14.745], [-1.154, -2.531, 14.853], [-2.221, -6.462, 14.851], [-6.887, -4.315, 15.094], [-8.299, 2.809, 15.493], [-2.944, -4.058, 15.417], [-9.645, -1.204, 15.418], [-6.326, -6.804, 15.498], [-4.104, -7.78, 15.514], [-7.3, -1.97, 15.562], [-6.946, 6.572, 15.618], [-6.085, 1.821, 15.604], [-5.104, -2.933, 15.67], [-1.413, -0.095, 15.639], [-3.892, 0.898, 15.731], [-8.577, -5.932, 15.793], [-5.883, -9.242, 15.945], [-3.248, -1.522, 16.148], [-9.04, -3.488, 16.261], [-6.561, 4.202, 16.306], [-7.903, 0.374, 16.3], [-4.681, -5.349, 16.396], [-4.24, 3.247, 17.675], [-3.665, -10.124, 17.58], [-5.571, -0.652, 17.67], [-1.116, -2.544, 17.736], [-6.894, -4.409, 17.893], [-2.379, -6.337, 17.748], [-5.251, -7.38, 17.716], [-8.501, -1.55, 17.722], [-2.637, 0.364, 17.729], [-9.78, -5.364, 17.812], [-3.938, -3.442, 17.764], [-7.193, 2.289, 17.752], [-5.867, -9.257, 19.209], [-9.19, -3.43, 19.216], [-3.342, -1.548, 19.24], [-6.516, 4.205, 19.166], [-4.61, -5.402, 19.172], [-7.802, 0.356, 19.166], [-8.624, -5.861, 19.949], [-4.124, -7.794, 19.908], [-6.056, 1.809, 19.918], [-1.571, -0.116, 19.924], [-7.353, -2.041, 19.928], [-2.867, -3.964, 19.952], [-6.379, -6.836, 19.908], [-9.586, -1.052, 19.917], [-3.813, 0.855, 19.866], [-7.039, 6.599, 19.974], [-5.101, -3.0, 19.961], [-8.306, 2.79, 19.93], [-4.278, 3.243, 20.623], [-3.663, -10.205, 20.59], [-5.557, -0.604, 20.604], [-1.143, -2.499, 20.677], [-6.851, -4.426, 20.742], [-2.359, -6.357, 20.659], [-6.558, 4.222, 22.049], [-5.886, -9.273, 22.13], [-7.816, 0.362, 22.08], [-3.348, -1.566, 22.216], [-9.138, -3.452, 22.117], [-4.576, -5.451, 22.119], [-7.476, -6.383, 22.085], [-3.033, -8.304, 22.105], [-4.883, 1.281, 22.056], [-0.483, -0.579, 22.129], [-6.202, -2.459, 22.134], [-1.773, -4.416, 22.15]]}}, {"contact_face": "(11-20)", "contact_strains_percent": [6.5, -0.6], "area_angstrom2": 74.0, "formula": "Cu55Si80Y14", "electron_barrier_eV": 0.19, "hole_barrier_eV": 0.93, "interface_energy_J_per_m2": 0.53, "k_mesh": [4, 4, 1], "largest_force_eV_per_angstrom": 0.081, "relaxation_settled": true, "thickest_mixed_layer_angstrom": 3.2, "contact_atoms": 69, "contact_atoms_over_3.6_angstrom_from_the_semiconductors": 40, "structure_from_the_learned_potential": {"lattice_angstrom": [[3.846, 7.693, 0.0], [-7.693, 3.846, 0.0], [-2.114, 3.848, 35.424]], "species": ["Y", "Y", "Cu", "Cu", "Cu", "Cu", "Cu", "Cu", "Cu", "Cu", "Cu", "Cu", "Si", "Cu", "Cu", "Cu", "Y", "Cu", "Si", "Y", "Si", "Si", "Si", "Cu", "Si", "Si", "Si", "Si", "Si", "Y", "Si", "Si", "Si", "Si", "Si", "Si", "Si", "Si", "Si", "Si", "Si", "Si", "Si", "Si", "Si", "Si", "Si", "Si", "Si", "Si", "Si", "Si", "Si", "Si", "Si", "Si", "Si", "Si", "Si", "Si", "Si", "Si", "Si", "Si", "Si", "Si", "Si", "Si", "Si", "Si", "Si", "Si", "Si", "Si", "Si", "Si", "Si", "Si", "Si", "Si", "Si", "Si", "Si", "Si", "Si", "Si", "Si", "Si", "Si", "Si", "Y", "Si", "Si", "Si", "Si", "Si", "Si", "Si", "Si", "Si", "Si", "Y", "Cu", "Cu", "Y", "Cu", "Cu", "Cu", "Cu", "Cu", "Cu", "Cu", "Cu", "Cu", "Cu", "Y", "Cu", "Cu", "Cu", "Y", "Cu", "Cu", "Cu", "Cu", "Cu", "Y", "Y", "Cu", "Cu", "Cu", "Cu", "Cu", "Cu", "Cu", "Cu", "Cu", "Cu", "Y", "Y", "Cu", "Cu", "Cu", "Cu", "Cu", "Cu", "Cu", "Cu", "Cu", "Cu"], "cartesian_positions_angstrom": [[-4.421, 10.078, -13.829], [-6.345, 6.164, -13.931], [-3.455, 2.467, -13.956], [-1.518, 6.299, -13.854], [-3.672, 5.005, -13.893], [-1.232, 3.772, -13.843], [-1.737, 8.85, -13.856], [0.649, 7.582, -13.769], [-1.475, 1.503, -12.912], [-5.448, 3.471, -12.837], [-3.393, 7.336, -12.728], [0.31, 5.28, -12.575], [-5.404, 8.051, -11.828], [-7.474, 4.166, -11.465], [0.044, 3.001, -11.385], [1.883, 6.542, -11.076], [-2.757, 3.998, -11.255], [-3.592, 9.264, -10.89], [-5.608, 5.53, -10.981], [-0.796, 7.96, -11.046], [-1.812, 1.201, -10.738], [-5.538, 3.033, -10.603], [0.152, 5.081, -10.178], [-3.601, 6.737, -10.412], [-1.931, 5.824, -8.983], [2.469, 5.793, -8.883], [-2.656, 9.593, -8.705], [-4.882, 5.759, -8.693], [-2.872, 1.801, -8.742], [0.016, 2.013, -8.63], [-2.065, 3.877, -7.611], [-5.741, 3.818, -7.5], [-5.643, 7.746, -7.527], [1.903, 7.648, -7.48], [-1.902, 7.68, -7.512], [0.002, 7.686, -6.115], [-3.86, 3.83, -6.093], [-3.804, 7.674, -6.091], [-7.696, 3.893, -6.114], [-0.008, 3.846, -6.203], [0.0, 9.616, -4.76], [-3.846, 5.77, -4.76], [-3.846, 9.616, -4.76], [0.0, 1.923, -4.76], [0.0, 5.77, -4.76], [1.923, 5.77, -3.4], [-1.923, 1.923, -3.4], [-1.923, 5.77, -3.4], [-1.923, 9.616, -3.4], [-5.77, 5.77, -3.4], [1.923, 7.693, -2.04], [-1.923, 3.846, -2.04], [-1.923, 7.693, -2.04], [-5.77, 3.846, -2.04], [-5.77, 7.693, -2.04], [-3.846, 7.693, -0.68], [-7.693, 3.846, -0.68], [0.0, 3.846, -0.68], [0.0, 7.693, -0.68], [-3.846, 3.846, -0.68], [-3.846, 9.616, 0.68], [0.0, 1.923, 0.68], [0.0, 5.77, 0.68], [0.0, 9.616, 0.68], [-3.846, 5.77, 0.68], [-1.923, 5.77, 2.04], [-1.923, 9.616, 2.04], [-5.77, 5.77, 2.04], [1.923, 5.77, 2.04], [-1.923, 1.923, 2.04], [-1.923, 7.693, 3.4], [-5.77, 3.846, 3.4], [-5.77, 7.693, 3.4], [1.923, 7.693, 3.4], [-1.923, 3.846, 3.4], [0.0, 3.846, 4.76], [0.0, 7.693, 4.76], [-3.846, 3.846, 4.76], [-3.846, 7.693, 4.76], [-3.846, 11.539, 4.76], [-0.075, 5.759, 6.048], [0.044, 9.644, 6.074], [-3.797, 5.764, 6.169], [-3.832, 9.59, 6.125], [-0.035, 1.932, 6.208], [-1.807, 9.656, 7.457], [-5.716, 5.88, 7.507], [1.792, 5.803, 7.392], [-1.874, 5.745, 7.564], [-2.017, 2.03, 7.628], [-3.642, 11.392, 8.594], [-1.256, 7.729, 8.676], [1.805, 3.97, 8.847], [1.113, 7.688, 8.704], [-1.909, 3.961, 9.09], [-5.667, 5.38, 9.86], [-4.208, 8.906, 10.05], [-1.849, 9.076, 10.629], [2.18, 7.172, 10.766], [-3.459, 5.13, 10.628], [0.082, 3.452, 10.452], [-0.748, 6.346, 11.496], [-5.298, 3.657, 11.464], [-7.609, 5.022, 11.343], [-2.664, 2.336, 11.537], [-3.384, 7.49, 11.76], [-5.89, 8.801, 11.73], [-3.587, 10.222, 12.033], [-5.534, 6.308, 12.071], [-1.634, 9.1, 12.948], [2.091, 7.287, 13.031], [-3.55, 5.2, 12.928], [0.075, 3.428, 12.812], [-2.01, 6.88, 14.095], [0.485, 5.626, 14.084], [-6.506, 4.364, 14.165], [-3.926, 3.027, 14.121], [-1.409, 1.821, 14.134], [0.21, 8.192, 14.226], [-4.57, 8.254, 14.246], [-1.704, 4.331, 14.208], [-1.712, 9.16, 15.41], [-3.644, 5.31, 15.36], [2.146, 7.243, 15.425], [0.256, 3.376, 15.322], [-0.752, 6.26, 16.57], [-2.663, 2.43, 16.601], [-5.887, 8.852, 16.65], [-7.784, 4.996, 16.636], [-3.289, 7.55, 16.647], [-5.235, 3.71, 16.632], [-3.625, 10.125, 16.652], [-5.548, 6.28, 16.61], [2.145, 7.252, 17.854], [0.209, 3.394, 17.786], [-1.708, 9.169, 17.874], [-3.626, 5.306, 17.789], [-4.586, 8.19, 19.094], [-6.513, 4.309, 19.118], [-2.022, 6.925, 19.044], [-3.932, 3.056, 19.074], [0.55, 5.648, 19.022], [-1.387, 1.798, 19.074], [0.214, 8.204, 19.073], [-1.712, 4.356, 19.02], [-1.698, 9.166, 20.348], [-3.67, 5.314, 20.183], [2.149, 7.25, 20.29], [0.216, 3.404, 20.21]]}, "structure_relaxed_in_r2scan": {"lattice_angstrom": [[3.846, 7.693, 0.0], [-7.693, 3.846, 0.0], [-2.123, 3.867, 35.393]], "species": ["Y", "Y", "Cu", "Cu", "Cu", "Cu", "Cu", "Cu", "Cu", "Cu", "Cu", "Cu", "Si", "Cu", "Cu", "Cu", "Y", "Cu", "Si", "Y", "Si", "Si", "Si", "Cu", "Si", "Si", "Si", "Si", "Si", "Y", "Si", "Si", "Si", "Si", "Si", "Si", "Si", "Si", "Si", "Si", "Si", "Si", "Si", "Si", "Si", "Si", "Si", "Si", "Si", "Si", "Si", "Si", "Si", "Si", "Si", "Si", "Si", "Si", "Si", "Si", "Si", "Si", "Si", "Si", "Si", "Si", "Si", "Si", "Si", "Si", "Si", "Si", "Si", "Si", "Si", "Si", "Si", "Si", "Si", "Si", "Si", "Si", "Si", "Si", "Si", "Si", "Si", "Si", "Si", "Si", "Y", "Si", "Si", "Si", "Si", "Si", "Si", "Si", "Si", "Si", "Si", "Y", "Cu", "Cu", "Y", "Cu", "Cu", "Cu", "Cu", "Cu", "Cu", "Cu", "Cu", "Cu", "Cu", "Y", "Cu", "Cu", "Cu", "Y", "Cu", "Cu", "Cu", "Cu", "Cu", "Y", "Y", "Cu", "Cu", "Cu", "Cu", "Cu", "Cu", "Cu", "Cu", "Cu", "Cu", "Y", "Y", "Cu", "Cu", "Cu", "Cu", "Cu", "Cu", "Cu", "Cu", "Cu", "Cu"], "cartesian_positions_angstrom": [[-4.436, 10.052, -13.81], [-6.345, 6.128, -13.919], [-3.457, 2.442, -13.969], [-1.527, 6.28, -13.848], [-3.68, 4.966, -13.929], [-1.208, 3.77, -13.863], [-1.752, 8.807, -13.87], [0.654, 7.568, -13.788], [-1.478, 1.539, -12.89], [-5.472, 3.41, -12.852], [-3.418, 7.3, -12.73], [0.297, 5.284, -12.568], [-5.415, 8.022, -11.818], [-7.488, 4.166, -11.472], [0.066, 3.005, -11.398], [1.87, 6.482, -11.017], [-2.773, 3.98, -11.334], [-3.579, 9.225, -10.886], [-5.609, 5.505, -10.951], [-0.816, 7.898, -11.07], [-1.874, 1.15, -10.752], [-5.542, 3.028, -10.612], [0.092, 5.056, -10.167], [-3.6, 6.702, -10.392], [-1.923, 5.823, -8.965], [2.523, 5.829, -8.841], [-2.651, 9.611, -8.684], [-4.918, 5.817, -8.671], [-2.913, 1.798, -8.761], [-0.025, 2.018, -8.665], [-2.078, 3.871, -7.612], [-5.725, 3.844, -7.497], [-5.67, 7.777, -7.52], [1.9, 7.678, -7.468], [-1.898, 7.691, -7.501], [-0.002, 7.684, -6.108], [-3.857, 3.836, -6.094], [-3.815, 7.671, -6.095], [-7.691, 3.896, -6.116], [-0.017, 3.857, -6.197], [0.0, 9.616, -4.76], [-3.846, 5.77, -4.76], [-3.846, 9.616, -4.76], [0.0, 1.923, -4.76], [0.0, 5.77, -4.76], [1.923, 5.77, -3.4], [-1.923, 1.923, -3.4], [-1.923, 5.77, -3.4], [-1.923, 9.616, -3.4], [-5.77, 5.77, -3.4], [1.923, 7.693, -2.04], [-1.923, 3.846, -2.04], [-1.923, 7.693, -2.04], [-5.77, 3.846, -2.04], [-5.77, 7.693, -2.04], [-3.846, 7.693, -0.68], [-7.693, 3.846, -0.68], [0.0, 3.846, -0.68], [0.0, 7.693, -0.68], [-3.846, 3.846, -0.68], [-3.846, 9.616, 0.68], [0.0, 1.923, 0.68], [0.0, 5.77, 0.68], [0.0, 9.616, 0.68], [-3.846, 5.77, 0.68], [-1.923, 5.77, 2.04], [-1.923, 9.616, 2.04], [-5.77, 5.77, 2.04], [1.923, 5.77, 2.04], [-1.923, 1.923, 2.04], [-1.923, 7.693, 3.4], [-5.77, 3.846, 3.4], [-5.77, 7.693, 3.4], [1.923, 7.693, 3.4], [-1.923, 3.846, 3.4], [0.0, 3.846, 4.76], [0.0, 7.693, 4.76], [-3.846, 3.846, 4.76], [-3.846, 7.693, 4.76], [-3.846, 11.539, 4.76], [-0.076, 5.766, 6.057], [0.029, 9.641, 6.068], [-3.793, 5.773, 6.178], [-3.82, 9.585, 6.116], [-0.015, 1.94, 6.196], [-1.817, 9.673, 7.455], [-5.701, 5.911, 7.535], [1.812, 5.816, 7.371], [-1.868, 5.756, 7.585], [-2.005, 2.042, 7.585], [-3.676, 11.426, 8.578], [-1.244, 7.757, 8.683], [1.788, 4.003, 8.862], [1.123, 7.708, 8.683], [-1.88, 3.936, 9.08], [-5.662, 5.341, 9.899], [-4.223, 8.974, 10.03], [-1.859, 9.029, 10.667], [2.175, 7.186, 10.763], [-3.468, 5.086, 10.621], [0.093, 3.438, 10.458], [-0.758, 6.317, 11.556], [-5.298, 3.612, 11.483], [-7.625, 5.002, 11.357], [-2.655, 2.353, 11.626], [-3.413, 7.477, 11.738], [-5.891, 8.802, 11.727], [-3.614, 10.188, 12.064], [-5.564, 6.285, 12.078], [-1.626, 9.098, 12.958], [2.064, 7.296, 13.029], [-3.562, 5.186, 12.927], [0.079, 3.437, 12.822], [-2.006, 6.886, 14.118], [0.503, 5.624, 14.116], [-6.505, 4.353, 14.175], [-3.942, 3.023, 14.172], [-1.383, 1.822, 14.171], [0.209, 8.191, 14.241], [-4.588, 8.184, 14.242], [-1.711, 4.338, 14.199], [-1.73, 9.149, 15.416], [-3.648, 5.31, 15.361], [2.159, 7.244, 15.416], [0.249, 3.381, 15.327], [-0.759, 6.238, 16.572], [-2.657, 2.425, 16.607], [-5.884, 8.87, 16.631], [-7.784, 4.999, 16.625], [-3.283, 7.544, 16.644], [-5.227, 3.707, 16.622], [-3.627, 10.124, 16.654], [-5.55, 6.284, 16.616], [2.146, 7.258, 17.85], [0.209, 3.397, 17.77], [-1.718, 9.169, 17.871], [-3.62, 5.301, 17.783], [-4.593, 8.156, 19.072], [-6.525, 4.292, 19.101], [-2.016, 6.934, 19.039], [-3.943, 3.057, 19.063], [0.557, 5.648, 19.015], [-1.38, 1.794, 19.077], [0.211, 8.206, 19.053], [-1.711, 4.352, 18.998], [-1.699, 9.177, 20.325], [-3.651, 5.301, 20.179], [2.13, 7.238, 20.269], [0.217, 3.4, 20.177]]}}], "notes_on_the_results": {"notes": ["the chemical potentials given are in the middle of the range that the two crystals allow; the search could add or remove atoms at those, as if from a reservoir, and the interface energy includes what that gained; had the two crystals been their only source, with pure elements left over, the same cells would give about 0.7 J/m², or less if those elements reacted in turn", "in 2 of its 3 cells the two crystals have mixed, so the interface isn't abrupt: the barrier there is that of the mixed layer found, and not of the contact's own crystal and face, and the interface energy includes the heat of that reaction, as far as this thin cell and short search let it go"]}, "run_times": ["structure search with the learned potential PET-MAD, 3 runs (149 to 268 atoms): 674 to 1,222 s each on 16 vCPUs (AMD EPYC).", "r²SCAN relaxation in our DFT code, 2 runs (255 to 268 atoms): 196 to 251 s each on 60 vCPUs (AMD EPYC).", "r²SCAN single point in our DFT code (255 atoms): 1,117 s on 60 vCPUs (AMD EPYC).", "r²SCAN single point in our DFT code (268 atoms): 619 s on 60 vCPUs (AMD EPYC).", "r²SCAN relaxation in our DFT code (149 atoms): 117 s on 16 vCPUs (AMD EPYC).", "r²SCAN single point in our DFT code (149 atoms): 166 s on 16 vCPUs (AMD EPYC)."]}